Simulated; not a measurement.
{"formula": "Ta2O5", "space_group": "C2/m", "property": "effective masses", "method": {"name": "r²SCAN+rVV10 without spin–orbit coupling or phonons, as the bare bands' conductivity masses, averaged over each edge's carriers at 300 K", "program": "The DFT code and BoltzTraP2 26.3.1", "known_error": "In our tests against HSE06 with spin–orbit coupling, r²SCAN's mean masses were 8% off for the electrons of 12 semiconductors and 13% off for the holes of nine, which were mostly too light."}, "notes": ["A carrier's mass is the harmonic mean over directions.", "The distance to the next band is the least at one k-point, among the states within 0.1 eV of the edge.", "Spin–orbit coupling on its heavy atoms can change the masses markedly.", "Coordinates of k are in the reciprocal axes of the conventional cell.", "The remaining notes are on the crystal's structure and ground state.", "The gap in r²SCAN+rVV10 is typically 20 to 30% too narrow, by our tests."], "caution": "The crystal's structure or ground state is in some doubt; see the notes after the results.", "structure": {"cell": {"a": 38.951, "b": 3.83, "c": 3.868, "beta": 90.11}, "sites": [["Ta", "4i", 0.0487, 0, 0.0242], ["Ta", "4i", 0.2847, 0, 0.0279], ["Ta", "4i", 0.382, 0, 0.0299], ["O", "2a", 0, 0, 0], ["O", "4i", 0.0499, 0, 0.5059], ["O", "4i", 0.1049, 0, 0.9948], ["O", "4i", 0.2284, 0, 0.9971], ["O", "4i", 0.2834, 0, 0.51], ["O", "4i", 0.3333, 0, 0.0074], ["O", "4i", 0.3832, 0, 0.5119], ["O", "4i", 0.4383, 0, 0.0009]], "relaxed_in": "r²SCAN+rVV10", "starting_structure": "a calculated one from the Materials Project"}, "values": {"electron_mass_mₑ": 0.49, "electron_masses_by_direction_mₑ": {"along c": 0.29, "along b": 0.39, "along a": 31}, "electron_density_of_states_mass_mₑ": 0.92, "effective_density_of_conduction_states_at_300_K_per_cm3": 2.2e+19, "conduction_bottom_at": "zone-boundary point k = (1, 0, 0)", "distance_to_the_next_conduction_band_eV": 0.02, "hole_mass_mₑ": 2.4, "hole_masses_by_direction_mₑ": {"along c": 1.2, "along b": 2.5, "along a": 32}, "hole_density_of_states_mass_mₑ": 4.7, "effective_density_of_valence_states_at_300_K_per_cm3": 2.6e+20, "valence_top_at": "zone-boundary point k = (0.5, 0.5, −0.5)", "distance_to_the_next_valence_band_eV": 0.0}, "ground_state": {"method": "r²SCAN+rVV10", "program": "dft", "energy_above_hull_meV_per_atom": 34, "magnetic_order": "none"}, "notes_on_the_results": {"notes": ["The remaining notes are on the crystal's structure and ground state.", "The crystal's relaxation began in space group C2 with 21 atoms in the primitive cell, and ended within 0.03 Å of the higher symmetry of space group C2/m.", "The crystal's strongest bonds, judged by their lengths, formed layers before its relaxation, and now form a three-dimensional network.", "The crystal lies 34 meV per atom above another structure of this formula, one built by analogy with a form of Nb₂O₅, in space group C2/c."]}, "run_times": {"this_property": ["r²SCAN+rVV10 single point with band energies, 5 runs (21 atoms, 49 k-points): from 15 s (bands at 73 k-points) to 81 s (bands at 277 k-points) on 16 vCPUs, summing to 3.6 min.", "BoltzTraP2, band interpolation and Boltzmann transport (21 atoms, 12 bands, 568 irreducible k-points): 9 s on 4 vCPUs (AMD EPYC).", "Together these used 58 vCPU-minutes."]}}